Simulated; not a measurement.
{"property": "energy of a planar fault", "host": "GaAs", "host_structure": "zinc-blende", "fault": "antiphase boundary on (1 1 0)", "condition": "−3% of normal strain", "series": ["The antiphase boundary on (1 1 0) in zinc-blende GaAs, by normal strain"], "definition": "The energy is the excess over the perfect crystal, for each unit of the fault's area. The two elements change places across the boundary, so that as built like atoms bond, as many of each. As it relaxed, its two sides moved 0.3 Å sideways from the ideal structure's. The strain lies along the normal, with the plane's lattice held, and the crystal free to shear. Every functional's energy is at r²SCAN's constant normal stress, and counts the work done against that, which is most of the strain's effect, so their agreement on it says little.", "method": "r²SCAN, with plane waves and PAW, in a periodic cell of 60 atoms with no vacuum, and two boundaries in its 58 Å. Its structure was searched for in the unstrained neutral crystal. The learned potential PET-MAD relaxed 4 shaken starts, and 4 in cells doubled in the plane. r²SCAN relaxed the ideal structure, the potential's lowest and a shake of the best, with the atoms and the cell's third vector free. No atom was added or removed. The best was then shaken and relaxed again with the normal strain, so a quite different form that this favours would be missed. The plane waves faded out smoothly about a cutoff of 390 eV, with Gaussian smearing of 0.01 eV, and energies are taken to zero width. It was relaxed on 7×5×1 k-points, and its energy is on 12×8×1. The DFT code's search for lower electronic states ran on each final structure, and included magnetic ones. HSE06, PBEsol and LDA repeated it as single points on r²SCAN's structures, at 300, 300 and 300 eV. The structures were scaled by 0.999 for PBEsol and 0.989 for LDA, which brings the pure host to that functional's own volume. HSE06 took the coarser mesh, and its energies add r²SCAN's change from that to the finer one. TASK gave band edges alone. There is no spin–orbit coupling, and no vibration or temperature. Neighbours are listed out to 2.99 Å, or to 1.22 times the nearest one's distance if that is more.", "known_errors": "Boundaries of this sort haven't been checked against measurements. Cells half as long again moved 14 faults' energies by 1.2 mJ/m² (0.5%) on average, and at most by 9 (2.5%). A search with about three times the starts changed none of 19 boundaries drawn at random. The effect of strain or of carriers hasn't been checked against measurements.", "fault_energy_mJ_per_m2": {"r2SCAN": 508, "HSE06": 517, "PBEsol": 439, "LDA": 450}, "agreement": "The methods agree on the sign. They span 78, or 16% of their mean size.", "band_edges": {"about": "These are one-electron levels of the repeated cell, with no exciton. Each shift is from the perfect crystal's edge, aligned by the atoms' potentials midway between faults, and a narrowing over the gap means that the bands overlap. r²SCAN looked for the edges at the crystal's valleys and along lines of the plane's zone, and the other functionals took its best k-points, which are in the cell's first two reciprocal vectors. A share is a level's within 4 Å of a fault's middle, where 27% of the atoms lie. A level that the fault binds weakly or repels depends on the faults' spacing. A shift away from the gap comes from the repetition, and a lone fault has none. Against 12 measured falls of an exciton's energy at stacking faults, HSE06's narrowing had a median error of 23% (0.03 eV). It was within 15% for six of seven faults in 4H-SiC and 78% too large for the (4,1) fault, and 31 to 52% too small in GaN, ZnO and GaAs. Other boundaries' levels weren't checked. Cells half as long again moved five narrowings by 0.02 eV (14%) on average, and more than doubled 3C-SiC's, which is polar.", "HSE06": {"perfect_gap_eV": 1.411, "narrowing_eV": 0.282, "last_filled_level": {"shift_eV": 0.256, "share_near_a_fault": 0.45, "k_in_the_plane": [0.0, 0.0]}, "first_empty_level": {"shift_eV": -0.026, "share_near_a_fault": 0.51, "k_in_the_plane": [0.0, 0.5]}}, "r2SCAN": {"perfect_gap_eV": 1.005, "narrowing_eV": 0.251, "last_filled_level": {"shift_eV": 0.241, "share_near_a_fault": 0.43, "k_in_the_plane": [0.0, 0.0]}, "first_empty_level": {"shift_eV": -0.011, "share_near_a_fault": 0.26, "k_in_the_plane": [0.0, 0.0]}}, "TASK": {"perfect_gap_eV": 1.693, "narrowing_eV": 0.406, "last_filled_level": {"shift_eV": 0.303, "share_near_a_fault": 0.48, "k_in_the_plane": [0.0, 0.0]}, "first_empty_level": {"shift_eV": -0.103, "share_near_a_fault": 0.49, "k_in_the_plane": [0.0, 0.5]}}, "agreement_on_the_narrowing": "The methods agree on the sign. They span 0.155, or 50% of their mean size."}, "at_the_fault_r2SCAN": {"energy_for_each_cell_of_the_plane_meV": 720.4, "area_of_that_cell_ang2": 22.72, "on_the_coarser_mesh_mJ_per_m2": 508, "expansion_along_the_normal_ang": 0.038, "nearest_inequivalent_atoms": [{"element": "Ga", "height_ang": -4.9, "neighbours_ang": "1 As at 2.410, 1 As at 2.416, 2 As at 2.439", "bader_charge_e": 0.77}, {"element": "As", "height_ang": -4.86, "neighbours_ang": "2 Ga at 2.428, 2 Ga at 2.439", "bader_charge_e": -0.77}, {"element": "As", "height_ang": -2.95, "neighbours_ang": "1 Ga at 2.410, 1 Ga at 2.424, 2 Ga at 2.436", "bader_charge_e": -0.78}, {"element": "Ga", "height_ang": -2.92, "neighbours_ang": "1 As at 2.429, 2 As at 2.436, 1 As at 2.442", "bader_charge_e": 0.77}, {"element": "As", "height_ang": -1.03, "neighbours_ang": "1 As at 2.422, 1 Ga at 2.442, 2 Ga at 2.463", "bader_charge_e": -0.53}, {"element": "Ga", "height_ang": -0.92, "neighbours_ang": "1 Ga at 2.389, 1 As at 2.424, 2 As at 2.463", "bader_charge_e": 0.54}]}, "perfect_crystal_r2SCAN": {"space_group": "F-43m (216)", "unstrained_cell_to_which_the_indices_refer": {"a_ang": 5.668, "b_ang": 5.668, "c_ang": 5.668, "alpha": 90.0, "beta": 90.0, "gamma": 90.0}, "bulk_modulus_at_fixed_shape_and_sites_GPa": 72, "unstrained_gap_eV": 0.96, "stress_xx_yy_zz_GPa_tension_positive": [-0.8, -1.6, -4.7], "atoms": [{"element": "Ga", "neighbours_ang": "2 As at 2.420, 2 As at 2.440", "bader_charge_e": 0.78}, {"element": "As", "neighbours_ang": "2 Ga at 2.420, 2 Ga at 2.440", "bader_charge_e": -0.78}]}, "structure_r2SCAN": {"space_group": "Pmma (51)", "cell_ang": [[4.008, 0.0, 0.0], [0.0, 5.668, 0.0], [0.0, 0.0, 58.391]], "atoms_ang": ["Ga 2.004 2.999 0.935", "As 0.000 4.391 0.939", "Ga 0.000 0.165 2.886", "As 2.004 1.557 2.877", "Ga 2.004 2.999 4.818", "As 0.000 4.392 4.832", "Ga 0.000 0.165 6.780", "As 2.004 1.557 6.758", "Ga 2.004 3.002 8.695", "As 0.000 4.393 8.732", "Ga 0.000 0.191 10.668", "As 2.004 1.575 10.637", "Ga 2.004 2.892 12.672", "As 0.000 4.321 12.565", "As 0.000 -0.061 14.618", "Ga 2.004 1.367 14.511", "As 2.004 2.684 16.546", "Ga 0.000 4.069 16.515", "As 0.000 -0.133 18.451", "Ga 2.004 1.258 18.488", "As 2.004 2.702 20.425", "Ga 0.000 4.094 20.402", "As 0.000 -0.132 22.350", "Ga 2.004 1.260 22.365", "As 2.004 2.703 24.306", "Ga 0.000 4.095 24.297", "As 0.000 -0.132 26.244", "Ga 2.004 1.260 26.247", "As 2.004 2.703 28.189", "Ga 0.000 4.095 28.189", "As 0.000 -0.132 30.135", "Ga 2.004 1.260 30.131", "As 2.004 2.703 32.073", "Ga 0.000 4.095 32.081", "As 0.000 -0.132 34.028", "Ga 2.004 1.260 34.013", "As 2.004 2.702 35.954", "Ga 0.000 4.094 35.976", "As 0.000 -0.133 37.928", "Ga 2.004 1.258 37.890", "As 2.004 2.684 39.833", "Ga 0.000 4.069 39.864", "As 0.000 -0.061 41.761", "Ga 2.004 1.367 41.868", "Ga 2.004 2.892 43.706", "As 0.000 4.321 43.813", "Ga 0.000 0.191 45.711", "As 2.004 1.575 45.741", "Ga 2.004 3.002 47.684", "As 0.000 4.393 47.647", "Ga 0.000 0.165 49.598", "As 2.004 1.557 49.620", "Ga 2.004 2.999 51.561", "As 0.000 4.392 51.546", "Ga 0.000 0.165 53.493", "As 2.004 1.557 53.501", "Ga 2.004 2.999 55.443", "As 0.000 4.391 55.439", "Ga 0.000 0.165 57.385", "As 2.004 1.557 57.385"]}, "run_times": ["r²SCAN relaxation of the perfect crystal, in the DFT code (2 atoms): 9 s on 8 vCPUs (AMD EPYC).", "a search of a boundary's structures on the learned potential PET-MAD (60 atoms): 38 s on 16 vCPUs (AMD EPYC).", "r²SCAN relaxation of a fault, with single points of it and of the perfect crystal, in the DFT code (60 atoms): 899 s on 16 vCPUs (AMD EPYC).", "r²SCAN relaxation of a fault under its strain or carriers, with single points of it and of the perfect crystal, in the DFT code (60 atoms): 715 s on 16 vCPUs (AMD EPYC).", "HSE06 single points on r²SCAN's structures, in the DFT code (60 atoms): 1,672 s on 16 vCPUs (Intel Xeon).", "PBEsol search for the perfect crystal's volume, in the DFT code (2 atoms): 3 s on 8 vCPUs (AMD EPYC).", "PBEsol single points on r²SCAN's structures, in the DFT code (60 atoms): 304 s on 16 vCPUs (Intel Xeon).", "LDA search for the perfect crystal's volume, in the DFT code (2 atoms): 4 s on 8 vCPUs (AMD EPYC).", "LDA single points on r²SCAN's structures, in the DFT code (60 atoms): 951 s on 16 vCPUs (Intel Xeon).", "TASK single points on r²SCAN's structures, in the DFT code (60 atoms): 235 s on 32 vCPUs (AMD EPYC)."]}